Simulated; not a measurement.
{"material": "amorphous C₆₁B₃₉ at 2.455 g/cm³", "family": "covalent amorphous films", "design": {"base": "B", "second": "C", "second_percent": 61, "third": null, "third_percent": 0, "fourth": null, "fourth_percent": 0, "packing": 81}, "nominal_atomic_percent": {"B": 39.0, "C": 61.0}, "method": "One cell of this glass, which learned potentials quenched from the melt and DFT then relaxed. One cell's values scatter about the glass's. Springs hindered gas molecules from forming while it was hot, and where there is Si they also hinder any O from bonding to C or H. The density is an input. So fast a quench leaves far more dangling bonds than a real film has, and the composition may really crystallise or unmix. VASP then calculated the cells in r²SCAN+rVV10 at one k-point, without spin. A cell counts as relaxed if no force is over 0.15 eV/Å. A learned potential proposes how the ions follow a strain or a field, and directions in which it slides are pinned. That can leave one cell's modulus a fifth too high. The moduli are Voigt's averages, an upper bound. Neighbours are counted within 0.4 Å of the sum of their covalent radii but not across four-membered rings, and their means are over the atoms other than hydrogen. The mean bond length averages each kind of bond's median, and leaves out bonds to hydrogen. The formation energy is from the elements' crystals and molecules, whose runs had their own cutoff and k-meshes, with no correction. The electrons' responses are plain r²SCAN's. The spectrum is of independent electrons on a finer mesh, with the empty bands raised by HSE06's shift. The index is at 633 nm, from ε∞ in a finite field, with that spectrum's dispersion. A defect's absorption can pull a cell's index below √ε∞.", "check_against_measurements": {"summary": "Against measurements on deposited films, at their measured densities, this method's mean error, and its root-mean-square error in a change, were: Young's modulus 15% high and 31% (9 cases, and 4 with no value); index 31% high and 76% (10 cases, and 7 with no value); dielectric constant κ 4% low and 23% (13 cases, and 1 with no value). Over amorphous materials of all sorts, they were 1% high and 2% for 50 bond lengths, and 1% high and 13% for 53 coordination numbers. The index did no better than predicting no change. No formation energy or thermal conductivity was compared.", "properties": {"Young's modulus": {"bar": "missed, with an error in a change of 31%, against a bar of 22% and 143% for predicting no change", "least_change_taken_as_resolved": "37%"}, "dielectric constant κ": {"bar": "missed, with an error in a change of 23%, against a bar of 15% and 40% for predicting no change", "least_change_taken_as_resolved": "27%"}, "mean bond length": {"bar": "missed, with an error in a change of 2.7% among films, against a bar of 2% and 22% for predicting no change", "least_change_taken_as_resolved": "4%"}, "mean coordination number": {"bar": "missed, with an error in a change of 13% (15% among films), against a bar of 10% and 69% for predicting no change", "least_change_taken_as_resolved": "17%"}}, "failed": {"refractive index": "an error in a change of 76%, against a bar of 3.5% and 18% for predicting no change"}}, "atoms_in_the_cell": {"B": 40, "C": 62}, "density_g_per_cm3": 2.455, "mean_coordination": 3.843, "mean_bond_length_angstrom": 1.588, "formation_energy_ev_per_atom": 0.446, "pressure_gpa": 1.937, "hse06_gap_between_levels_at_gamma_ev": 0.419, "failures": ["It gave no response to a field. The electrons didn't reach self-consistency.", "It gave no elastic constants. The learned potential, which proposes the ions' moves, kept sliding into other minima."], "structure_from_the_learned_potential": {"cubic_cell_side_angstrom": 9.268, "positions_angstrom": {"B": [[8.502, 3.722, 4.873], [3.853, 3.029, 4.51], [8.123, 7.797, 3.568], [7.58, 4.191, 0.179], [2.43, 0.716, 0.496], [3.82, 7.182, 4.722], [6.338, 5.539, 4.214], [8.913, 2.17, 0.53], [1.436, 7.978, 6.023], [3.335, 2.739, 8.212], [4.807, 4.822, 2.556], [0.14, 5.302, 4.359], [5.729, 9.147, 8.196], [8.345, 8.814, 5.911], [4.558, 2.293, 2.74], [7.681, 4.254, 7.07], [8.138, 6.278, 8.492], [5.461, 5.221, 8.126], [7.982, 9.12, 8.847], [2.154, 7.207, 9.19], [5.914, 3.233, 6.26], [7.108, 3.284, 3.736], [0.029, 4.204, 2.001], [4.338, 7.023, 7.426], [6.158, 8.146, 1.349], [6.866, 7.06, 5.348], [5.67, 8.245, 5.135], [0.469, 7.398, 9.239], [7.204, 1.032, 2.118], [9.031, 0.705, 2.445], [6.637, 6.535, 0.182], [5.221, 7.551, 8.807], [0.217, 8.694, 1.253], [3.527, 1.199, 1.928], [7.54, 2.217, 5.194], [0.564, 4.19, 8.819], [3.73, 4.577, 0.609], [0.499, 2.572, 6.61], [1.183, 6.35, 1.204], [4.473, 0.489, 4.357]], "C": [[0.744, 6.669, 6.664], [4.792, 6.863, 5.893], [4.097, 0.32, 0.756], [0.979, 1.831, 2.691], [1.711, 8.587, 0.61], [9.079, 7.273, 7.775], [3.683, 4.065, 3.378], [0.761, 3.864, 4.514], [6.146, 4.743, 0.173], [2.109, 1.353, 2.142], [8.379, 0.728, 0.896], [7.811, 0.096, 3.485], [2.093, 2.019, 8.878], [6.645, 6.647, 1.894], [1.124, 3.324, 3.135], [3.785, 5.216, 8.39], [1.134, 4.78, 0.908], [3.735, 7.474, 1.927], [8.494, 4.779, 8.312], [6.691, 8.293, 9.135], [9.132, 7.204, 1.471], [8.769, 8.729, 7.488], [2.46, 3.921, 2.687], [7.67, 4.791, 3.933], [4.956, 1.945, 4.19], [2.329, 1.292, 5.589], [4.594, 8.158, 0.984], [2.416, 7.338, 1.456], [5.182, 4.177, 1.102], [8.363, 7.446, 5.092], [1.107, 1.166, 6.327], [3.097, 0.196, 5.045], [8.11, 6.681, 2.4], [5.62, 6.149, 2.913], [6.562, 0.112, 5.758], [0.829, 2.606, 8.837], [5.242, 8.619, 3.587], [8.074, 3.247, 1.271], [8.619, 5.348, 2.959], [2.902, 6.477, 8.005], [4.792, 0.831, 8.955], [6.182, 4.777, 6.757], [5.94, 5.832, 5.681], [2.655, 8.151, 5.163], [2.191, 4.585, 6.706], [8.274, 3.05, 6.322], [6.022, 2.816, 4.746], [1.584, 3.546, 5.81], [4.48, 7.253, 3.223], [7.007, 2.678, 2.196], [1.904, 5.902, 7.054], [3.178, 4.139, 7.604], [5.601, 3.071, 1.908], [0.074, 6.456, 5.404], [2.663, 2.618, 5.395], [2.441, 4.381, 1.352], [4.646, 2.007, 8.235], [0.663, 9.173, 6.654], [6.387, 9.055, 2.695], [7.641, 0.656, 4.917], [6.07, 0.703, 6.945], [5.563, 2.013, 7.15]]}}, "structure_relaxed_by_dft": {"cubic_cell_side_angstrom": 9.268, "positions_angstrom": {"B": [[8.512, 3.743, 4.905], [3.78, 3.017, 4.475], [8.125, 7.763, 3.582], [7.574, 4.191, 0.147], [2.258, 0.764, 0.54], [3.821, 7.172, 4.732], [6.353, 5.563, 4.211], [8.9, 2.142, 0.398], [1.457, 7.99, 6.06], [3.307, 2.743, 8.25], [4.782, 4.834, 2.581], [0.133, 5.279, 4.359], [5.784, 9.254, 8.257], [8.383, 8.815, 5.94], [4.578, 2.232, 2.758], [7.67, 4.216, 7.045], [8.072, 6.227, 8.386], [5.456, 5.133, 8.109], [7.949, 9.12, 8.85], [2.194, 7.13, 9.181], [5.868, 3.245, 6.236], [7.077, 3.294, 3.706], [0.02, 4.167, 1.971], [4.36, 7.083, 7.442], [6.161, 8.152, 1.411], [6.932, 7.051, 5.369], [5.71, 8.249, 5.189], [0.551, 7.378, 9.17], [7.21, 1.035, 2.166], [8.98, 0.836, 2.524], [6.625, 6.494, 0.077], [5.235, 7.641, 8.832], [0.231, 8.657, 1.129], [3.459, 1.32, 1.915], [7.565, 2.189, 5.244], [0.534, 4.172, 8.793], [3.726, 4.565, 0.614], [0.523, 2.564, 6.782], [1.178, 6.311, 1.147], [4.448, 0.491, 4.341]], "C": [[0.752, 6.648, 6.665], [4.813, 6.941, 5.915], [4.136, 0.373, 0.804], [0.947, 1.917, 2.692], [1.73, 8.536, 0.512], [9.085, 7.228, 7.789], [3.659, 4.101, 3.406], [0.754, 3.86, 4.544], [6.153, 4.756, 0.178], [1.989, 1.433, 1.92], [8.485, 0.705, 0.924], [7.861, 0.105, 3.505], [2.048, 2.004, 8.804], [6.629, 6.652, 1.851], [1.142, 3.313, 3.179], [3.802, 5.196, 8.377], [1.117, 4.72, 0.896], [3.712, 7.507, 1.987], [8.489, 4.751, 8.275], [6.687, 8.303, 9.192], [9.193, 7.23, 1.513], [8.741, 8.716, 7.496], [2.452, 3.937, 2.706], [7.671, 4.799, 3.947], [4.954, 1.949, 4.231], [2.277, 1.262, 5.55], [4.55, 8.257, 1.056], [2.435, 7.293, 1.482], [5.212, 4.172, 1.123], [8.427, 7.467, 5.071], [1.093, 1.158, 6.357], [3.052, 0.173, 4.987], [8.107, 6.669, 2.381], [5.622, 6.141, 2.903], [6.547, 0.154, 5.774], [0.756, 2.592, 8.611], [5.294, 8.609, 3.639], [8.082, 3.215, 1.198], [8.61, 5.31, 2.928], [2.957, 6.445, 7.99], [4.85, 0.904, 9.019], [6.165, 4.748, 6.737], [5.997, 5.877, 5.706], [2.64, 8.121, 5.125], [2.208, 4.565, 6.687], [8.291, 3.01, 6.341], [6.064, 2.791, 4.73], [1.566, 3.525, 5.842], [4.498, 7.238, 3.258], [7.023, 2.668, 2.172], [1.928, 5.882, 7.051], [3.177, 4.127, 7.607], [5.602, 3.063, 1.912], [0.047, 6.398, 5.42], [2.608, 2.581, 5.344], [2.446, 4.366, 1.356], [4.638, 2.05, 8.279], [0.681, 9.157, 6.704], [6.399, 9.065, 2.712], [7.663, 0.655, 4.948], [6.072, 0.761, 6.975], [5.521, 2.055, 7.145]]}}, "run_times": ["melt and quenches on learned NEPs in LAMMPS, and an anneal on PET-MAD-S 1.6, 6 runs (98 to 102 atoms): 4,433 to 4,690 s each on 4 vCPUs (AMD EPYC).", "r²SCAN+rVV10 relaxation in VASP, 6 runs (98 to 102 atoms): 345 to 761 s each on 16 vCPUs (AMD EPYC, Intel Xeon).", "r²SCAN response to a field in VASP, 2 runs (98 to 102 atoms): 916 to 1,104 s each on 16 vCPUs (AMD EPYC).", "r²SCAN+rVV10 force constants in VASP, 2 runs (98 to 102 atoms): 448 to 621 s each on 16 vCPUs (AMD EPYC, Intel Xeon).", "r²SCAN+rVV10 elastic constants in VASP, 5 runs (98 to 102 atoms): 506 to 1,018 s each on 16 vCPUs (AMD EPYC).", "HSE06 levels in VASP, 4 runs (98 to 102 atoms): 45 to 81 s each on 16 vCPUs (AMD EPYC, Intel Xeon).", "r²SCAN optical spectrum in VASP, 4 runs (98 to 102 atoms): 149 to 247 s each on 16 vCPUs (Intel Xeon).", "r²SCAN response to a field in VASP, with no result, 2 runs: 3,179 to 3,628 s each on 16 vCPUs (AMD EPYC).", "r²SCAN+rVV10 elastic constants in VASP, with no result: 279 s on 16 vCPUs (AMD EPYC)."]}